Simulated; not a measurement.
{"formula": "Ba2MgAg6Ga", "space_group": "R-3m", "property": "electric field gradients and quadrupole couplings", "method": {"name": "r²SCAN", "program": "dft", "known_error": "In our tests on 74 crystals, 83 quadrupole couplings of various elements lay typically 10% from the measured ones, and within 25% four times in five, though small ones can be far off."}, "notes": ["The gradients are for atoms at rest. Vzz is the tensor's principal value of largest size. A coupling is the size of eQVzz/h, for the isotope's tabulated quadrupole moment Q (Stone, IAEA, INDC(NDS)-0833, 2021)."], "caution": "Some of these results are doubtful; see the notes after them.", "structure": {"cell": {"a": 7.002, "c": 18.309}, "sites": [["Ba", "6c", 0, 0, 0.2889], ["Mg", "3a", 0, 0, 0], ["Ag", "18h", 0.1343, 0.8657, 0.12], ["Ga", "3b", 0, 0, 0.5]], "relaxed_in": "r²SCAN", "starting_structure": "a calculated one from the Alexandria database"}, "values": {"sites": {"Ba": {"Vzz_1e21_V_per_m2": -5.09, "asymmetry": 0.0, "isotope": "137Ba", "quadrupole_coupling_size_MHz": 29.0, "highest_NQR_line_MHz": 14.5}, "Mg": {"Vzz_1e21_V_per_m2": -2.21, "asymmetry": 0.0, "isotope": "25Mg", "quadrupole_coupling_size_MHz": 10.6, "highest_NQR_line_MHz": 3.19}, "Ag": {"Vzz_1e21_V_per_m2": -8.62, "asymmetry": 0.68}, "Ga": {"Vzz_1e21_V_per_m2": 5.18, "asymmetry": 0.0, "Vzz_axis": "along c", "isotope": "69Ga", "quadrupole_coupling_size_MHz": 21.4, "highest_NQR_line_MHz": 10.7}}}, "ground_state": {"method": "r²SCAN", "program": "dft", "energy_above_hull_meV_per_atom": 88, "magnetic_order": "none"}, "notes_on_the_results": {"notes": ["By Löwdin's projections, Ga's p orbital along the axis of Vzz holds 0.95 electrons, and the two across it 0.99 each on average. These counts move charge from anions to cations, so they compare only between sites with like neighbours, and to about 0.03 electron. In our tests an imbalance of under 0.2 electron followed the gradient poorly.", "At Ba, Mg and Ag, a coarser mesh of k-points may change the gradient by up to a quarter, or by 0.04 × 10²¹ V/m² where it is small."]}, "run_times": {"this_property": ["r²SCAN single point with electric field gradients, 2 runs (10 atoms): 13 s (9×9×9 k-mesh) and 26 s (12×12×12 k-mesh) on 16 vCPUs.", "r²SCAN single point (10 atoms, 7×7×7 k-mesh): 39 s on 4 vCPUs (Intel Xeon).", "Together these used 13 vCPU-minutes."]}}